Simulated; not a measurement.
{"formula": "Cu2InGaS4", "space_group": "I-4", "property": "point defect", "of": {"defect": "Ga on In's site"}, "method": {"name": "HSE06 supercell at one k-point, with the atoms held where r²SCAN left them after a search in PBEsol, and corrected for its size", "program": "VASP 6.6.1, with our DFT code for the band gap and the permittivities, and pydefect 0.10.1 for the correction", "known_error": "This sort of defect wasn't checked systematically, but donors' levels deeper than 0.1 eV were 0.3 eV from measured ones on average, and anion vacancies' 0.5 eV."}, "notes": ["Charges from +2 to −2 were calculated, in a supercell of 48 atoms whose images lie 10.1 Å apart. There, at one mean-value k-point, away from Γ, VASP relaxed 13 defect structures with PBEsol, and then, with r²SCAN, the best at each charge that the defect held. A relaxation stops, often at its first step in the second functional, once it is predicted to gain under 4 meV more in the first or 8 meV in the second, and that gain is counted. One that runs out of steps may have up to 50 meV left. The size correction (after Kumagai and Oba) uses a static permittivity of 10.3 to 10.9 by axis.", "VASP then ran HSE06 on one of the defect's structures and on the perfect cell, with the atoms held. Those are the states that were stable in r²SCAN or might become so, and the hybrid hasn't tested any other charge. The valence-band top is the perfect cell's highest level, moved by r²SCAN's step from its k-point to the true top, and the gap of 1.7 eV is HSE06's by our DFT code.", "An electron that might trap itself beside it wasn't sought. Only the nearest neighbours are listed, so longer bonds may be left out.", "The remaining notes are on the crystal's structure and ground state.", "r²SCAN puts Cu's and Ag's filled d levels too high, so such a compound's gap is typically 0.6 to 1.1 eV too narrow, and can close."], "values": {"host_band_gap_eV": 1.67, "stable_charges": [0], "transition_levels": []}, "structure": {"cell": {"a": 5.416, "c": 10.839}, "sites": [["Cu", "2a", 0, 0, 0], ["Cu", "2c", 0, 0.5, 0.25], ["In", "2b", 0, 0, 0.5], ["Ga", "2d", 0, 0.5, 0.75], ["S", "8g", 0.2342, 0.2363, 0.8685]], "relaxed_in": "r²SCAN", "starting_structure": "a calculated one from the Open Quantum Materials Database"}, "ground_state": {"method": "r²SCAN", "program": "our DFT code", "energy_above_hull_meV_per_atom": 4, "magnetic_order": "none"}, "notes_on_the_results": {"notes": ["The defect is neutral at every Fermi level, with no level found in the gap. No positive state was found to be stable in the gap. No negative state was found to be stable in the gap.", "Counting from the valence-band top, the study from r²SCAN's energies, in the same gap, has no level in the gap.", "At a charge of 0, it has 4 S at 2.32 Å, where In had 4 S at 2.48 Å."]}, "run_times": {"this_property": ["Our DFT code, r²SCAN single point (8 atoms, 75 k-points): 11 s on 4 vCPUs (AMD EPYC).", "Our DFT code, HSE06 single point (8 atoms, 5×5×5 k-mesh): 37 s on 16 vCPUs (AMD EPYC).", "Our DFT code, r²SCAN single point with band energies (8 atoms, 128 k-points, bands at 4 k-points): 14 s on 4 vCPUs (AMD EPYC).", "Our DFT code, r²SCAN DFPT Γ-point phonons, permittivity and Born charges with their ground state (8 atoms, 245 k-points, further k-points of its own for the field's response): 67 s on 16 vCPUs (AMD EPYC).", "pydefect, finite-size charge corrections, 13 runs: 2 to 4 s each on 4 vCPUs, summing to 39 s.", "Its runs, timed or not, include those on the perfect crystal, and the semilocal search for the defect's structures."]}}